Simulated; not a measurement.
{"material": "amorphous As₁₈Se₄₃S₃₉", "nominal_atomic_percent": {"As": 18.0, "S": 39.0, "Se": 43.0}, "how_its_cells_were_made": "A learned potential (a NEP) cooled 6 melts of about 100 atoms (starting temperature 1200 K) at 0.7 K/ps, under 0.3 GPa, and another, PET-MAD, annealed them. VASP, in r²SCAN+rVV10 without spin, then relaxed each glass's atoms and volume at 0 K. The melts were cooled under a load, which was chosen to bring six trial glasses near their measured densities. So fast a quench leaves more disorder than a real glass has, and the composition may really crystallise or unmix.", "cell": "Number 2 of 6. One cell's values scatter about the glass's.", "atoms_in_the_cell": {"As": 18, "S": 39, "Se": 43}, "structure": {"method": "A learned potential's quench, last relaxed in r²SCAN+rVV10 by our DFT code.", "cubic_cell_side_angstrom": 14.199, "positions_angstrom": {"As": [[0.2, 7.64, 0.13], [1.0, 12.64, 8.06], [7.99, 3.68, 11.51], [5.58, 1.28, 5.19], [5.78, 8.55, 7.32], [9.9, 14.2, 9.26], [13.17, 6.16, 3.3], [9.26, 7.37, 7.76], [12.43, 7.3, 8.24], [8.61, 3.01, 0.82], [13.82, 0.4, 5.42], [4.97, 5.73, 2.91], [4.85, 4.17, 10.24], [10.91, 12.54, 6.26], [0.93, 3.56, 4.37], [13.61, 8.87, 10.89], [3.85, 13.92, 7.78], [1.71, 8.15, 8.52]], "S": [[5.34, 1.35, 7.45], [6.12, 8.52, 13.07], [3.73, 12.33, 0.56], [8.83, 13.51, 13.34], [11.0, 3.81, 12.96], [2.97, 12.79, 11.02], [1.12, 5.75, 3.88], [3.59, 7.48, 9.56], [13.5, 8.41, 3.44], [7.28, 5.39, 3.42], [11.08, 1.81, 12.46], [3.28, 0.23, 4.88], [9.63, 12.17, 0.41], [9.15, 9.14, 2.65], [13.04, 9.11, 6.84], [2.61, 9.84, 2.41], [3.16, 8.86, 0.66], [1.35, 9.76, 10.07], [0.37, 5.42, 7.1], [7.96, 0.55, 10.27], [7.37, 9.29, 5.74], [12.91, 1.48, 11.62], [6.73, 5.37, 10.7], [7.82, 2.47, 9.55], [9.15, 9.42, 6.72], [2.29, 7.02, 0.78], [4.29, 7.16, 4.24], [13.64, 14.12, 3.1], [7.78, 2.43, 5.6], [13.71, 3.8, 6.17], [7.07, 8.58, 9.21], [2.1, 13.06, 1.37], [11.04, 6.21, 6.88], [13.51, 13.13, 9.47], [0.08, 12.47, 5.93], [9.85, 3.49, 2.68], [6.64, 2.21, 1.72], [7.16, 3.97, 6.68], [13.12, 4.35, 9.94]], "Se": [[13.26, 5.71, 0.92], [9.63, 6.55, 0.11], [10.59, 8.31, 9.52], [7.46, 5.9, 5.48], [6.77, 13.26, 4.62], [11.97, 9.0, 4.92], [1.72, 0.75, 8.23], [8.79, 14.1, 3.63], [4.46, 10.5, 7.75], [5.13, 9.9, 11.72], [6.94, 9.02, 2.47], [7.68, 5.22, 0.22], [2.99, 3.65, 5.6], [11.8, 2.82, 1.91], [0.96, 4.67, 9.12], [9.93, 12.13, 4.04], [10.03, 7.15, 2.34], [10.47, 12.33, 10.73], [4.08, 5.6, 8.45], [11.54, 0.66, 6.07], [6.87, 10.52, 10.23], [6.57, 13.41, 13.71], [4.47, 4.23, 13.89], [5.89, 1.49, 13.95], [5.33, 12.83, 2.55], [4.28, 3.38, 3.68], [2.27, 0.38, 12.25], [12.01, 11.45, 9.2], [8.86, 13.04, 7.41], [0.1, 6.87, 12.06], [10.08, 4.88, 11.23], [3.74, 12.4, 4.24], [13.52, 10.57, 12.58], [2.59, 9.54, 6.72], [6.52, 10.1, 0.47], [0.88, 11.07, 2.08], [12.71, 2.22, 9.54], [9.74, 10.21, 13.48], [0.73, 13.78, 13.67], [11.72, 0.44, 2.27], [4.73, 13.71, 10.14], [3.35, 4.9, 12.01], [11.91, 9.59, 14.01]]}}, "density": {"method": "The volume that VASP's r²SCAN+rVV10 gave after the learned potential's quench.", "known_error": "It was about 4% under the measured density in 32 chalcogenide glasses and films.", "g_per_cm3": 3.48}, "thermal_conductivity": {"method": "Calculated by the harmonic theory of Allen and Feldman, in r²SCAN+rVV10 without spin, by our plane-wave PAW DFT code. That relaxed the cell's atoms again at its volume, to 0.003 eV/Å, and found its force constants by perturbation theory, at 300 eV and Γ. They were interpolated to 4×4×4 wavevectors. The long-ranged forces of the Born charges are left out in this cell, where the filled and empty levels at that k-point, which may be a defect's, lie within 0.5 eV, and the levels there are smeared by 0.05 eV. A mode's diffusivity sums its couplings to the others by the heat flux, and we gave that sum's delta function a Gaussian's standard deviation of 0.45 meV, which is four spacings of the lower half of the modes. The modes have Bose–Einstein statistics, and the structure is frozen at every temperature. Anharmonicity, the long free paths of sound waves, any electrons' heat and a film's interfaces are left out.", "known_error": "It usually reads low, and it failed its check on changes. For about 35 chalcogenide glasses and films at room temperature, it gave a median of about 0.75 of the measured value, and 0.6 to 1.15 for eight in ten. Most bulk selenides read about 0.7, as did Ge₂Sb₂Te₅, the best-measured film, while one laboratory's films and two Te-rich glasses mostly read high. It followed the changes among bulk Ge–Ga–Se glasses, but among like tellurides it did worse than assuming none. Other temperatures are unchecked, and many such glasses soften or crystallise below 600 K.", "at_300_k_w_per_m_k": 0.134, "along_x_y_and_z_at_300_k_w_per_m_k": [0.154, 0.112, 0.137], "by_temperature_w_per_m_k": {"100 K": 0.124, "150 K": 0.13, "200 K": 0.132, "250 K": 0.134, "300 K": 0.134, "400 K": 0.135, "500 K": 0.136, "600 K": 0.136}}, "run_times": ["r²SCAN+rVV10 relaxation, perturbation theory and Allen–Feldman sums in our DFT code (100 atoms): 762 s on 16 vCPUs (AMD EPYC)."]}